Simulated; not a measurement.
{"material": "amorphous Si₅₅K₃₀Na₁₅ oxide", "nominal_atomic_percent": {"K": 12.9, "Na": 6.45, "O": 56.99, "Si": 23.66}, "how_its_cells_were_made": "The learned potential PET-MAD-S 1.6 cooled 6 melts of about 102 atoms (starting temperature 3600 to 4100 K) at 80 to 90 K/ps, with its pressure corrected to DFT's, to 45% of their starting temperature, and then to 300 K in a few ps. VASP, in r²SCAN+rVV10 without spin, then relaxed each glass's atoms and volume at 0 K. Springs kept the hot anions from pairing. So fast a quench leaves more disorder than a real glass has, and the composition may really crystallise or unmix.", "cell": "Number 5 of 6. One cell's values scatter about the glass's.", "atoms_in_the_cell": {"K": 13, "Na": 7, "O": 58, "Si": 24}, "structure": {"method": "A learned potential's quench, last relaxed in r²SCAN+rVV10 by our DFT code.", "cubic_cell_side_angstrom": 11.825, "positions_angstrom": {"K": [[0.56, 5.98, 10.73], [4.69, 0.82, 3.6], [6.86, 10.51, 1.12], [5.17, 7.89, 4.11], [1.43, 1.81, 3.64], [3.94, 3.91, 6.27], [4.3, 11.21, 7.48], [10.61, 11.29, 1.37], [0.29, 1.19, 9.77], [3.41, 11.72, 0.28], [8.11, 10.83, 9.29], [11.6, 4.73, 6.41], [1.77, 3.63, 0.6]], "Na": [[9.17, 5.56, 10.83], [10.61, 5.56, 2.2], [10.88, 7.93, 4.98], [10.88, 8.53, 8.4], [4.95, 3.13, 0.45], [5.54, 1.1, 10.1], [1.86, 6.38, 3.71]], "O": [[6.7, 2.8, 6.36], [6.19, 8.77, 8.84], [1.4, 0.06, 7.06], [0.78, 6.67, 1.76], [7.29, 3.6, 1.4], [10.17, 3.1, 2.37], [8.73, 9.57, 11.53], [1.09, 2.63, 6.21], [2.77, 1.88, 8.24], [3.77, 5.43, 4.15], [0.84, 11.08, 4.52], [7.21, 6.0, 0.38], [2.84, 6.51, 9.28], [11.16, 9.86, 10.65], [8.08, 7.59, 4.67], [7.43, 7.18, 7.13], [2.52, 9.06, 4.75], [3.34, 1.27, 5.73], [7.2, 6.55, 9.74], [6.42, 0.25, 5.59], [3.71, 3.32, 2.36], [5.5, 5.34, 2.19], [6.5, 1.37, 0.28], [1.72, 11.01, 10.45], [9.09, 2.29, 0.02], [8.31, 1.27, 2.26], [5.72, 8.11, 11.34], [0.74, 9.13, 2.8], [1.36, 8.81, 0.2], [8.27, 2.94, 4.25], [8.12, 5.75, 2.76], [10.76, 11.45, 6.28], [4.95, 5.65, 10.75], [10.72, 4.4, 0.19], [2.86, 8.35, 7.3], [6.2, 10.32, 3.6], [2.79, 10.94, 2.73], [11.67, 1.82, 0.61], [1.08, 6.99, 5.74], [9.54, 8.69, 6.66], [6.56, 0.83, 8.19], [3.65, 2.27, 10.72], [5.67, 3.54, 4.1], [8.69, 1.08, 6.54], [7.47, 5.14, 5.24], [6.99, 9.52, 6.04], [1.5, 3.66, 9.84], [5.16, 6.36, 8.18], [10.17, 7.46, 10.4], [1.22, 8.54, 9.42], [0.59, 9.43, 6.54], [3.94, 4.12, 8.84], [10.17, 1.19, 4.23], [10.74, 8.46, 1.04], [8.63, 11.0, 4.67], [10.07, 5.82, 4.51], [3.79, 8.92, 9.71], [5.54, 10.71, 10.6]], "Si": [[5.31, 9.23, 10.18], [7.01, 10.71, 4.88], [9.55, 0.26, 5.45], [0.47, 11.0, 6.11], [4.52, 4.41, 3.21], [2.88, 2.95, 9.49], [10.06, 8.75, 11.34], [7.01, 3.61, 4.99], [6.52, 7.23, 8.41], [2.68, 8.1, 8.9], [1.77, 8.36, 6.07], [8.11, 8.32, 6.15], [9.25, 2.14, 3.28], [1.82, 10.09, 3.61], [2.14, 1.56, 6.73], [6.25, 6.61, 11.07], [4.2, 5.62, 9.28], [7.03, 5.14, 1.75], [0.97, 9.67, 10.66], [7.74, 2.08, 0.9], [0.48, 8.19, 1.45], [7.05, 1.24, 6.76], [8.52, 6.04, 4.35], [10.51, 2.9, 0.69]]}}, "density": {"method": "The volume that VASP's r²SCAN+rVV10 gave after the learned potential's quench.", "known_error": "It was 4% from the measured density (root mean square) in 45 oxide glasses and dense films.", "g_per_cm3": 2.28}, "thermal_conductivity": {"method": "Calculated by the harmonic theory of Allen and Feldman, in r²SCAN+rVV10 without spin, by our plane-wave PAW DFT code. That relaxed the cell's atoms again at its volume, to 0.003 eV/Å, and found its force constants by perturbation theory, at 500 eV and Γ. They were interpolated to 4×4×4 wavevectors, with the long-ranged forces of the Born charges. A mode's diffusivity sums its couplings to the others by the heat flux, and we gave that sum's delta function a Gaussian's standard deviation of 1.2 meV, which is four spacings of the lower half of the modes. The modes have Bose–Einstein statistics, and the structure is frozen at every temperature. Anharmonicity, the long free paths of sound waves, any electrons' heat and a film's interfaces are left out.", "known_error": "It usually reads low, and it failed its check on films. For about 55 bulk oxide glasses at room temperature, it gave a median 0.8 of the measured value, and 0.65 to 1.1 for eight in ten. About a quarter of those were measured as diffusivities, which we multiplied by our own heat capacities. For 19 oxide and nitride films the median was 0.8 too, but that range was 0.5 to 1.6, and it predicted the changes between one laboratory's films no better than assuming none. In–Zn and In–Ga–Zn oxides read 0.45 to 0.75, and no oxide of Hf or Zr could be checked. Other temperatures are nearly unchecked, and the cold values can be much lower still, as Si₃N₄'s was at 100 K.", "at_300_k_w_per_m_k": 0.548, "along_x_y_and_z_at_300_k_w_per_m_k": [0.484, 0.545, 0.616], "by_temperature_w_per_m_k": {"100 K": 0.342, "150 K": 0.427, "200 K": 0.482, "250 K": 0.52, "300 K": 0.548, "400 K": 0.588, "500 K": 0.613, "600 K": 0.63}}, "dielectric_response": {"method": "Perturbation theory in r²SCAN+rVV10 by our DFT code, on a shifted 2×2×2 mesh, with the ions' part from the harmonic modes at Γ. One soft mode can dominate that part in a cell.", "known_error": "These weren't themselves checked against measurements. In 356 oxide cells both constants were a median 2% above those of a method in VASP, whose static constant erred by about 25% against measured oxides. That one was 1.6 to 1.8 times too high for five of nine films with much La or Zr, and only 0.4 to 0.6 of the four highest measured constants, those of Nb₂O₅, SrTa₂O₆, LaLuO₃ and a bismuth borate.", "electronic_dielectric_constant": 2.18, "static_dielectric_constant": 6.26, "mean_born_charges_e": {"K": 1.15, "Na": 1.04, "O": -1.59, "Si": 2.91}}, "run_times": ["r²SCAN+rVV10 relaxation, perturbation theory with a field and Allen–Feldman sums in our DFT code (102 atoms): 556 s on 16 vCPUs (AMD EPYC)."]}